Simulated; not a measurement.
{"formula": "La2Co3NiP4", "space_group": "P-4m2", "property": "surface energy and work function", "of": {"face": "(0 0 1)", "terminations": ["half a plane of P, with CoNi at 1.24 Å beneath it as cut", "half a plane of P, with La at 1.12 Å beneath it as cut"]}, "method": {"name": "r²SCAN on a slab", "program": "dft", "known_error": "In our r²SCAN tests on four faces of Fe and Ni, work functions were 0.25 to 1.0 eV too low, and Fe's mean surface energy matched measurement; other magnets' are untested."}, "notes": ["The slab was started in the crystal's magnetic order, and no other was tried at the face.", "The surface stress is rough: in our test on one face of a metal, it went from 0.8 to 1.9 N/m with the mesh and the thickness.", "The moments are sizes, for each element's outermost atoms, however deep those lie. Each is within a sphere whose radius is about 0.4 of its atom's shortest bond, so a change in that bond at the face changes the value by that alone.", "The cut leaves half of one plane on each side, and a face that ends in a whole plane can have very different values.", "The cut breaks 12.2 La–Co (3.11 Å), 12.2 La–Ni (3.11 Å), 12.2 La–P (3.07 Å), 9.2 Co–P (2.37 to 2.40 Å) and 6.1 Ni–P (2.37 Å) bonds per nm², for the two new faces together.", "The slab's two sides differ, so its energy and stress are their means, and any pair of numbers is in the order of the terminations.", "The slab is bare and stoichiometric. A learned potential (PET-OMat) chose its cut and starting positions, from which r²SCAN relaxed it, with its middle held. A reconstruction may have been missed, and no other thickness was tried.", "The remaining notes are on the crystal's structure and ground state.", "r²SCAN puts the magnetic metals Cr, Fe and Co too low in energy beside many of their compounds, so one that has been made can seem unstable, most of all where that element is among its competing phases.", "r²SCAN can give a metal moments that are too large, or that the real one lacks, and can choose the wrong order."], "structure": {"cell": {"a": 4.047, "c": 9.265}, "sites": [["La", "2g", 0, 0.5, 0.2547], ["Co", "1a", 0, 0, 0], ["Co", "2g", 0, 0.5, 0.6071], ["Ni", "1b", 0.5, 0.5, 0], ["P", "1c", 0.5, 0.5, 0.5], ["P", "1d", 0, 0, 0.5], ["P", "2g", 0, 0.5, 0.8666]], "relaxed_in": "r²SCAN", "starting_structure": "a calculated one from the Alexandria database", "slab": {"atoms": 40, "thickness_A": 18.5, "surface_cell": {"a": 5.72, "b": 5.72, "gamma": 90.0}}}, "values": {"mean_surface_energy_J_per_m2": 1.65, "work_function_eV": [4.69, 3.85], "mean_tensile_surface_stress_averaged_over_directions_N_per_m": 0.2, "outer_atoms_move_out_from_slab_middle_A": [{"P": -0.31}, {"P": -0.17}], "moment_within_spheres_of_topmost_atoms_μB": [{"Co": 1.19, "Ni": 0.12}, {"Co": 0.01, "Ni": 0.34}], "their_moment_within_spheres_in_the_crystal_μB": [{"Co": 1.34, "Ni": 0.34}, {"Co": 0.06, "Ni": 0.34}]}, "ground_state": {"method": "r²SCAN", "program": "dft", "energy_above_hull_meV_per_atom": 44, "magnetic_order": "antiferromagnetic"}, "notes_on_the_results": {"notes": ["Another cut of this face gives 1.74 J/m², as the mean of its two sides.", "Another cut of this face gives 1.72 J/m², as the mean of its two sides."]}, "run_times": {"this_property": ["The learned potential PET-OMat, first guess at the structure, which DFT may not use (20 atoms): 12 s on 4 vCPUs (AMD EPYC).", "The learned potential PET-OMat, screening and relaxations of candidate slabs, 5 runs: from 31 s (at most 96 atoms, 1 face) to 1.9 min (at most 126 atoms, 6 faces) on 16 vCPUs, summing to 5.1 min.", "r²SCAN relaxation in a fixed cell, 7 runs (spin-polarised, cell with vacuum): from 53 s (20 atoms, 81 k-points, 5 steps) to 11 min (60 atoms, 18 k-points, 6 steps) on 16 vCPUs, summing to 43 min.", "r²SCAN single point, 11 runs (spin-polarised): from 37 s (20 atoms, 784 k-points) to 15 min (60 atoms, 42 k-points, cell with vacuum) on 16 vCPUs, summing to 51 min.", "Together these used 26 vCPU-hours.", "These runs were for 7 cuts of its faces together."]}}